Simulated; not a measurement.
{"formula": "KScF4", "space_group": "C2/m", "property": "Seebeck coefficient against doping and temperature", "of": {"carriers": "electrons"}, "method": {"name": "Boltzmann equation at a constant relaxation time, on HSE06's bands with spin–orbit coupling, as our own script fitted them to its levels and r²SCAN's", "program": "The DFT code and BoltzTraP2 26.3.1", "known_error": "In our only tests with gaps over 1 eV in r²SCAN, on three oxides and TiCoSb, whose gaps reach 2.2 eV, it fell short of all 14 measured coefficients, typically by a third. Our checks add no k-points between the lines that a note describes, so a value can occasionally be off by several times what they show, above all where many bands cross near an edge, as in a supercell."}, "notes": ["Each mass is that of one parabolic band with as many electrons and the same conductivity or Seebeck coefficient.", "While one sign of carrier conducts, the coefficient depends on how the relaxation time changes with energy, and not on its length. The second set of values has scattering in proportion to the density of states, which in doped crystals missed measurements by more, nearly always falling short, and sometimes had the wrong sign.", "The highest power factor is sought among the dopings of 10¹⁷ to 10²¹ per cm³ that give the coefficient the carriers' own sign, and leave the Fermi level within 0.5 eV of the gap.", "Doping only moves the Fermi level in the static crystal's bands, which is crude at 10²¹ per cm³. Phonon drag and polarons are left out, and whether the crystal can be so doped or so heated isn't calculated.", "The remaining notes are on the crystal's structure and ground state.", "The gap of a halide in r²SCAN is typically 25 to 35% too narrow, by our tests."], "caution": "Some of these results are doubtful; see the notes after them.", "values": {"net_doping_per_cm3": [1e+18, 1e+19, 1e+20, 1e+21], "seebeck_coefficient_microvolt_per_K": {"300 K": [-669, -470, -269, -51], "600 K": [-700, -502, -302, -94], "900 K": [-730, -532, -333, -137]}, "seebeck_coefficient_with_scattering_by_density_of_states_microvolt_per_K": {"300 K": [-709, -510, -308, -77], "600 K": [-726, -527, -326, -97], "900 K": [-730, -532, -331, -110]}, "seebeck_coefficient_by_axis_microvolt_per_K": {"best conducting": {"300 K": [-669, -470, -269, -51], "600 K": [-700, -502, -302, -94], "900 K": [-730, -532, -333, -137]}, "second": {"300 K": [null, null, null, null], "600 K": [null, null, null, null], "900 K": [null, null, null, null]}, "third": {"300 K": [null, null, null, null], "600 K": [null, null, null, null], "900 K": [null, null, null, null]}}, "conductivity_over_relaxation_time_1e18_per_ohm_m_s": {"300 K": [0.0073, 0.073, 0.73, 7.0], "600 K": [0.007, 0.07, 0.7, 6.7], "900 K": [0.0068, 0.067, 0.67, 6.4]}, "conductivity_over_relaxation_time_by_axis_1e18_per_ohm_m_s": {"best conducting": {"300 K": [0.022, 0.22, 2.2, 21], "600 K": [0.021, 0.21, 2.1, 20], "900 K": [0.02, 0.2, 2.0, 19]}, "second": {"300 K": [null, null, null, null], "600 K": [null, null, null, null], "900 K": [null, null, null, null]}, "third": {"300 K": [null, null, null, null], "600 K": [null, null, null, null], "900 K": [null, null, null, null]}}, "fermi_level_above_the_conduction_band_bottom_eV": {"300 K": [-0.16, -0.1, -0.04, 0.08], "600 K": [-0.34, -0.22, -0.1, 0.08], "900 K": [-0.53, -0.35, -0.17, 0.07]}, "conductivity_mass_in_electron_masses": {"300 K": [3.9, 3.9, 3.9, 4.0], "600 K": [4.0, 4.0, 4.0, 4.2], "900 K": [4.2, 4.2, 4.2, 4.4]}, "seebeck_mass_in_electron_masses": {"300 K": [3.9, 3.9, 3.7, 1.7], "600 K": [2.5, 2.5, 2.4, 1.7], "900 K": [2.1, 2.1, 2.0, 1.8]}, "highest_power_factor_over_relaxation_time_1e10_W_per_m_K2_s": {"300 K": 6.2, "600 K": 8.8, "900 K": 12}, "doping_at_that_power_factor_per_cm3": {"300 K": 2e+20, "600 K": 4e+20, "900 K": 6e+20}, "seebeck_coefficient_at_that_power_factor_microvolt_per_K": {"300 K": -189, "600 K": -188, "900 K": -174}, "gap_of_these_bands_eV": 8.72}, "structure": {"cell": {"a": 15.524, "b": 4.08, "c": 13.325, "beta": 108.08}, "sites": [["K", "4i", 0.2446, 0, 0.1357], ["K", "4i", 0.3623, 0, 0.6357], ["Sc", "4i", 0.0268, 0, 0.8603], ["Sc", "4i", 0.1215, 0, 0.6144], ["F", "2a", 0, 0, 0], ["F", "2c", 0, 0, 0.5], ["F", "4i", 0.0449, 0, 0.7158], ["F", "4i", 0.1041, 0, 0.2175], ["F", "4i", 0.1606, 0, 0.929], ["F", "4i", 0.1794, 0, 0.504], ["F", "4i", 0.2344, 0, 0.7326], ["F", "4i", 0.3813, 0, 0.3815], ["F", "4i", 0.4715, 0, 0.1441]], "relaxed_in": "r²SCAN", "starting_structure": "a measured one from the Crystallography Open Database"}, "ground_state": {"method": "r²SCAN", "program": "dft", "energy_above_hull_meV_per_atom": 11, "magnetic_order": "none"}, "notes_on_the_results": {"notes": ["The bands are r²SCAN's, corrected by a fit to HSE06's own levels at 36 k-points. Near the edges the fit misses a point that is left out of it by about 5 meV, on average.", "The bands have a gap of 8.72 eV, against a gap of 6.94 eV in r²SCAN with spin–orbit coupling.", "The sums count the calculated bands' states within 1.2 eV of the band edges, with BoltzTraP2's limit on the Fermi function's argument (fd._FD_XMAX) set to 60. For the second set, our script finds the mean squared velocity at each energy in bins of 0.005 meV, on up to eight randomly shifted k-meshes.", "BoltzTraP2 interpolated the bands from 210 k-points that symmetry leaves distinct, and misses further points near the edges by about 2 meV. The crystal's lattice planes lie up to 12.7 Å apart, so each k-point near a band edge was put on a line of 12 across the zone, at right angles to those planes. As a check, the sums were repeated with lines of half as many, and with a Fourier series that is smoother from one line to the next, each time with other random shifts. That changes the given tables of Seebeck coefficients and conductivities by 3% or less, with a coefficient's size taken as at least 86 μV/K and at most 500. The values along an axis are null wherever it conducts under 2% as well as the best, since the fit's errors of a few meV can exceed the bands' own dispersion along it.", "The values without an axis are for grains of all orientations side by side. In so low a symmetry the axes are the conductivity's principal ones, which are found anew at each doping and temperature. It can conduct under 5% as well along the second and along the third as it does at best, so the coefficient there is of little use."]}, "run_times": {"this_property": ["r²SCAN+SOC single point with band energies, 5 runs (24 atoms, 36 k-points): from 13 s (bands at 6 k-points) to 59 s (bands at 38 k-points) on 16 vCPUs, summing to 2.9 min.", "Gaussian-process model of a hybrid's correction to the bands, 3 runs: 1 to 2 s each on 4 vCPUs (Intel Xeon), summing to 5 s.", "HSE06+SOC single point with band energies, 5 runs (24 atoms, 15 k-points, bands at 6 k-points, light settings): 57 s to 2.6 min each on 32 vCPUs, summing to 11 min.", "r²SCAN+SOC single point with band energies, 2 runs (24 atoms, 36 k-points): 41 s (bands at 69 k-points) and 55 s (bands at 68 k-points) on 16 vCPUs (Intel Xeon).", "BoltzTraP2, band interpolation and Boltzmann transport, 3 runs (24 atoms, 39 bands): from 67 s (108 irreducible k-points) to 70 s (210 irreducible k-points) on 4 vCPUs, summing to 3.4 min.", "Together these used 7.1 vCPU-hours."]}}